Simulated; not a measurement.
{"series": "A molecule breaks one of a surface atom's bonds (the proton's relay: none; the surface: α-cristobalite SiO₂(101) with 4.9 Si–H per nm²; the site: 1; the bond: to *O (a back bond); the atom's end groups: H; the atom's bonds to the solid: 3)", "what_changes": "the etchant", "about": "These values are gathered from the members' own records, and the series may have further members that aren't given here. A pair of members is compared in the methods that have both. The methods disagree on it if two put it in opposite orders, each by more than any stated margin, and it's otherwise too close to tell if one is within that margin. Signs are counted likewise. A percentage is null where the mean size is within the margin. Agreement between methods doesn't show that they're right.", "quantities": [{"quantity": "the barrier from the lowest earlier minimum on the surface to the saddle, in eV", "methods_and_checks": ["Plane-wave PAW DFT on slabs in VASP 6.6.1, with no zero-point terms. A learned potential proposed the structures, r²SCAN+rVV10 converged them, and any other method is a single point on those. Where 17 saddles from the same search were set against experiments, mostly for small molecules on silicon and metals, r²SCAN+rVV10's energy from the gas was off by 0.38 eV on average (70% of their mean size), and too low in 16. Against seven measured activation energies of eliminations from silanes, halodisilanes and germanes in the gas, r²SCAN+rVV10 with zero-point terms was off by 0.18 eV on average (8%), and missed our mark on the changes between like reactions (0.28 eV off, or about 100% of their mean size). On those molecules ωB97M-V (7%) and CCSD(T) (5%) met our marks. The highest step of one atom's removal didn't predict the measured activation energies of eight whole etches of Si and SiO₂, and missed our mark. Three of those, all by halogens or their atoms, had a stage for which no path to a stable product was found, and the other five were off by 0.8 eV on average (about 80%). These checks, and any counts of repeated searches, are from calculations in our DFT code, another code. The quickest 26 of 28 steps that were searched afresh in both codes had the same sort of outcome, though in one a search found only a part of the path. Their r²SCAN+rVV10 barriers and other energies differed by a mean 0.018 eV (under 2%), and by at most 0.05 eV but for two reaction energies (0.13 and 0.28 eV), whose searches probably found different products. The other 2 weren't compared. RPBE has no dispersion term, so can put a state that dispersion binds, as it does a large adsorbed molecule, far too high. The methods' agreement is therefore also counted without it. A value “on a cluster” is a hybrid's on the slab, corrected to the named method on a cluster that is cut from it, and so isn't independent of that hybrid's."], "members": [{"member": "HCl", "r²SCAN+rVV10": 1.33, "CCSD(T) on a cluster": 1.5, "HSE06-D3(BJ)": 1.32, "rev-vdW-DF2": 1.25, "RPBE": 1.3, "ωB97M-V on a cluster": 1.38}, {"member": "HF", "r²SCAN+rVV10": 1.15, "CCSD(T) on a cluster": 1.32, "HSE06-D3(BJ)": 1.19, "rev-vdW-DF2": 1.07, "RPBE": 1.17, "ωB97M-V on a cluster": 1.2}, {"member": "H₂O", "r²SCAN+rVV10": 1.47, "CCSD(T) on a cluster": 1.65, "HSE06-D3(BJ)": 1.49, "rev-vdW-DF2": 1.37, "RPBE": 1.47, "ωB97M-V on a cluster": 1.55}], "agreement": {"margin": 0.03, "all methods but CCSD(T) on a cluster and RPBE and ωB97M-V on a cluster": {"on_each_member's_sign": {"agree": 3, "disagree": 0}, "on_each_pair's_order": {"agree": 3, "disagree": 0}}, "all methods": {"on_each_member's_sign": {"agree": 3, "disagree": 0}, "on_each_pair's_order": {"agree": 3, "disagree": 0}}, "HSE06-D3(BJ) against r²SCAN+rVV10": {"on_each_member's_sign": {"agree": 3, "disagree": 0}, "on_each_pair's_order": {"agree": 3, "disagree": 0}, "mean_difference": 0.0167, "mean_absolute_difference_as_percent_of_the_mean_size": 1.8, "mean_absolute_difference_in_changes_between_members_as_percent_of_their_mean_size": 15.6}, "rev-vdW-DF2 against r²SCAN+rVV10": {"on_each_member's_sign": {"agree": 3, "disagree": 0}, "on_each_pair's_order": {"agree": 3, "disagree": 0}, "mean_difference": -0.0867, "mean_absolute_difference_as_percent_of_the_mean_size": 6.6, "mean_absolute_difference_in_changes_between_members_as_percent_of_their_mean_size": 6.3}, "CCSD(T) on a cluster against r²SCAN+rVV10": {"on_each_member's_sign": {"agree": 3, "disagree": 0}, "on_each_pair's_order": {"agree": 3, "disagree": 0}, "mean_difference": 0.173, "mean_absolute_difference_as_percent_of_the_mean_size": 13.2, "mean_absolute_difference_in_changes_between_members_as_percent_of_their_mean_size": 3.1}, "RPBE against r²SCAN+rVV10": {"on_each_member's_sign": {"agree": 3, "disagree": 0}, "on_each_pair's_order": {"agree": 3, "disagree": 0}, "mean_difference": -0.00333, "mean_absolute_difference_as_percent_of_the_mean_size": 1.3, "mean_absolute_difference_in_changes_between_members_as_percent_of_their_mean_size": 15.6}, "ωB97M-V on a cluster against r²SCAN+rVV10": {"on_each_member's_sign": {"agree": 3, "disagree": 0}, "on_each_pair's_order": {"agree": 3, "disagree": 0}, "mean_difference": 0.06, "mean_absolute_difference_as_percent_of_the_mean_size": 4.6, "mean_absolute_difference_in_changes_between_members_as_percent_of_their_mean_size": 9.4}}}, {"quantity": "the largest rise on the whole way from the reactants to the products, any desorption included, in eV", "methods_and_checks": ["Plane-wave PAW DFT on slabs in VASP 6.6.1, with no zero-point terms. A learned potential proposed the structures, r²SCAN+rVV10 converged them, and any other method is a single point on those. Where 17 saddles from the same search were set against experiments, mostly for small molecules on silicon and metals, r²SCAN+rVV10's energy from the gas was off by 0.38 eV on average (70% of their mean size), and too low in 16. Against seven measured activation energies of eliminations from silanes, halodisilanes and germanes in the gas, r²SCAN+rVV10 with zero-point terms was off by 0.18 eV on average (8%), and missed our mark on the changes between like reactions (0.28 eV off, or about 100% of their mean size). On those molecules ωB97M-V (7%) and CCSD(T) (5%) met our marks. The highest step of one atom's removal didn't predict the measured activation energies of eight whole etches of Si and SiO₂, and missed our mark. Three of those, all by halogens or their atoms, had a stage for which no path to a stable product was found, and the other five were off by 0.8 eV on average (about 80%). These checks, and any counts of repeated searches, are from calculations in our DFT code, another code. The quickest 26 of 28 steps that were searched afresh in both codes had the same sort of outcome, though in one a search found only a part of the path. Their r²SCAN+rVV10 barriers and other energies differed by a mean 0.018 eV (under 2%), and by at most 0.05 eV but for two reaction energies (0.13 and 0.28 eV), whose searches probably found different products. The other 2 weren't compared. RPBE has no dispersion term, so can put a state that dispersion binds, as it does a large adsorbed molecule, far too high. The methods' agreement is therefore also counted without it. A value “on a cluster” is a hybrid's on the slab, corrected to the named method on a cluster that is cut from it, and so isn't independent of that hybrid's."], "members": [{"member": "HCl", "r²SCAN+rVV10": 1.33, "CCSD(T) on a cluster": 1.5, "HSE06-D3(BJ)": 1.32, "rev-vdW-DF2": 1.25, "RPBE": 1.37, "ωB97M-V on a cluster": 1.38}, {"member": "HF", "r²SCAN+rVV10": 1.15, "CCSD(T) on a cluster": 1.32, "HSE06-D3(BJ)": 1.19, "rev-vdW-DF2": 1.07, "RPBE": 1.17, "ωB97M-V on a cluster": 1.2}, {"member": "H₂O", "r²SCAN+rVV10": 1.47, "CCSD(T) on a cluster": 1.65, "HSE06-D3(BJ)": 1.49, "rev-vdW-DF2": 1.37, "RPBE": 1.56, "ωB97M-V on a cluster": 1.55}], "agreement": {"margin": 0.03, "all methods but CCSD(T) on a cluster and RPBE and ωB97M-V on a cluster": {"on_each_member's_sign": {"agree": 3, "disagree": 0}, "on_each_pair's_order": {"agree": 3, "disagree": 0}}, "all methods": {"on_each_member's_sign": {"agree": 3, "disagree": 0}, "on_each_pair's_order": {"agree": 3, "disagree": 0}}, "HSE06-D3(BJ) against r²SCAN+rVV10": {"on_each_member's_sign": {"agree": 3, "disagree": 0}, "on_each_pair's_order": {"agree": 3, "disagree": 0}, "mean_difference": 0.0167, "mean_absolute_difference_as_percent_of_the_mean_size": 1.8, "mean_absolute_difference_in_changes_between_members_as_percent_of_their_mean_size": 15.6}, "rev-vdW-DF2 against r²SCAN+rVV10": {"on_each_member's_sign": {"agree": 3, "disagree": 0}, "on_each_pair's_order": {"agree": 3, "disagree": 0}, "mean_difference": -0.0867, "mean_absolute_difference_as_percent_of_the_mean_size": 6.6, "mean_absolute_difference_in_changes_between_members_as_percent_of_their_mean_size": 6.3}, "CCSD(T) on a cluster against r²SCAN+rVV10": {"on_each_member's_sign": {"agree": 3, "disagree": 0}, "on_each_pair's_order": {"agree": 3, "disagree": 0}, "mean_difference": 0.173, "mean_absolute_difference_as_percent_of_the_mean_size": 13.2, "mean_absolute_difference_in_changes_between_members_as_percent_of_their_mean_size": 3.1}, "RPBE against r²SCAN+rVV10": {"on_each_member's_sign": {"agree": 3, "disagree": 0}, "on_each_pair's_order": {"agree": 3, "disagree": 0}, "mean_difference": 0.05, "mean_absolute_difference_as_percent_of_the_mean_size": 3.8, "mean_absolute_difference_in_changes_between_members_as_percent_of_their_mean_size": 21.9}, "ωB97M-V on a cluster against r²SCAN+rVV10": {"on_each_member's_sign": {"agree": 3, "disagree": 0}, "on_each_pair's_order": {"agree": 3, "disagree": 0}, "mean_difference": 0.06, "mean_absolute_difference_as_percent_of_the_mean_size": 4.6, "mean_absolute_difference_in_changes_between_members_as_percent_of_their_mean_size": 9.4}}}, {"quantity": "the saddle's energy from the gas, in eV", "methods_and_checks": ["Plane-wave PAW DFT on slabs in VASP 6.6.1, with no zero-point terms. A learned potential proposed the structures, r²SCAN+rVV10 converged them, and any other method is a single point on those. Where 17 saddles from the same search were set against experiments, mostly for small molecules on silicon and metals, r²SCAN+rVV10's energy from the gas was off by 0.38 eV on average (70% of their mean size), and too low in 16. Against seven measured activation energies of eliminations from silanes, halodisilanes and germanes in the gas, r²SCAN+rVV10 with zero-point terms was off by 0.18 eV on average (8%), and missed our mark on the changes between like reactions (0.28 eV off, or about 100% of their mean size). On those molecules ωB97M-V (7%) and CCSD(T) (5%) met our marks. The highest step of one atom's removal didn't predict the measured activation energies of eight whole etches of Si and SiO₂, and missed our mark. Three of those, all by halogens or their atoms, had a stage for which no path to a stable product was found, and the other five were off by 0.8 eV on average (about 80%). These checks, and any counts of repeated searches, are from calculations in our DFT code, another code. The quickest 26 of 28 steps that were searched afresh in both codes had the same sort of outcome, though in one a search found only a part of the path. Their r²SCAN+rVV10 barriers and other energies differed by a mean 0.018 eV (under 2%), and by at most 0.05 eV but for two reaction energies (0.13 and 0.28 eV), whose searches probably found different products. The other 2 weren't compared. RPBE has no dispersion term, so can put a state that dispersion binds, as it does a large adsorbed molecule, far too high. The methods' agreement is therefore also counted without it. A value “on a cluster” is a hybrid's on the slab, corrected to the named method on a cluster that is cut from it, and so isn't independent of that hybrid's."], "members": [{"member": "HCl", "r²SCAN+rVV10": 1.06, "CCSD(T) on a cluster": 1.25, "HSE06-D3(BJ)": 1.05, "rev-vdW-DF2": 1.0, "RPBE": 1.37, "ωB97M-V on a cluster": 1.13}, {"member": "HF", "r²SCAN+rVV10": 0.81, "CCSD(T) on a cluster": 1.06, "HSE06-D3(BJ)": 0.92, "rev-vdW-DF2": 0.78, "RPBE": 1.12, "ωB97M-V on a cluster": 0.93}, {"member": "H₂O", "r²SCAN+rVV10": 1.18, "CCSD(T) on a cluster": 1.44, "HSE06-D3(BJ)": 1.28, "rev-vdW-DF2": 1.15, "RPBE": 1.56, "ωB97M-V on a cluster": 1.33}], "agreement": {"margin": 0.03, "all methods but CCSD(T) on a cluster and RPBE and ωB97M-V on a cluster": {"on_each_member's_sign": {"agree": 3, "disagree": 0}, "on_each_pair's_order": {"agree": 3, "disagree": 0}}, "all methods": {"on_each_member's_sign": {"agree": 3, "disagree": 0}, "on_each_pair's_order": {"agree": 3, "disagree": 0}}, "HSE06-D3(BJ) against r²SCAN+rVV10": {"on_each_member's_sign": {"agree": 3, "disagree": 0}, "on_each_pair's_order": {"agree": 3, "disagree": 0}, "mean_difference": 0.0667, "mean_absolute_difference_as_percent_of_the_mean_size": 7.2, "mean_absolute_difference_in_changes_between_members_as_percent_of_their_mean_size": 32.4}, "rev-vdW-DF2 against r²SCAN+rVV10": {"on_each_member's_sign": {"agree": 3, "disagree": 0}, "on_each_pair's_order": {"agree": 3, "disagree": 0}, "mean_difference": -0.04, "mean_absolute_difference_as_percent_of_the_mean_size": 3.9, "mean_absolute_difference_in_changes_between_members_as_percent_of_their_mean_size": 8.1}, "CCSD(T) on a cluster against r²SCAN+rVV10": {"on_each_member's_sign": {"agree": 3, "disagree": 0}, "on_each_pair's_order": {"agree": 3, "disagree": 0}, "mean_difference": 0.233, "mean_absolute_difference_as_percent_of_the_mean_size": 23.0, "mean_absolute_difference_in_changes_between_members_as_percent_of_their_mean_size": 18.9}, "RPBE against r²SCAN+rVV10": {"on_each_member's_sign": {"agree": 3, "disagree": 0}, "on_each_pair's_order": {"agree": 3, "disagree": 0}, "mean_difference": 0.333, "mean_absolute_difference_as_percent_of_the_mean_size": 32.8, "mean_absolute_difference_in_changes_between_members_as_percent_of_their_mean_size": 18.9}, "ωB97M-V on a cluster against r²SCAN+rVV10": {"on_each_member's_sign": {"agree": 3, "disagree": 0}, "on_each_pair's_order": {"agree": 3, "disagree": 0}, "mean_difference": 0.113, "mean_absolute_difference_as_percent_of_the_mean_size": 11.1, "mean_absolute_difference_in_changes_between_members_as_percent_of_their_mean_size": 21.6}}}, {"quantity": "the adsorption energy, in eV", "methods_and_checks": ["Plane-wave PAW DFT on slabs in VASP 6.6.1, with no zero-point terms. A learned potential proposed the structures, r²SCAN+rVV10 converged them, and any other method is a single point on those. Where 17 saddles from the same search were set against experiments, mostly for small molecules on silicon and metals, r²SCAN+rVV10's energy from the gas was off by 0.38 eV on average (70% of their mean size), and too low in 16. Against seven measured activation energies of eliminations from silanes, halodisilanes and germanes in the gas, r²SCAN+rVV10 with zero-point terms was off by 0.18 eV on average (8%), and missed our mark on the changes between like reactions (0.28 eV off, or about 100% of their mean size). On those molecules ωB97M-V (7%) and CCSD(T) (5%) met our marks. The highest step of one atom's removal didn't predict the measured activation energies of eight whole etches of Si and SiO₂, and missed our mark. Three of those, all by halogens or their atoms, had a stage for which no path to a stable product was found, and the other five were off by 0.8 eV on average (about 80%). These checks, and any counts of repeated searches, are from calculations in our DFT code, another code. The quickest 26 of 28 steps that were searched afresh in both codes had the same sort of outcome, though in one a search found only a part of the path. Their r²SCAN+rVV10 barriers and other energies differed by a mean 0.018 eV (under 2%), and by at most 0.05 eV but for two reaction energies (0.13 and 0.28 eV), whose searches probably found different products. The other 2 weren't compared. RPBE has no dispersion term, so can put a state that dispersion binds, as it does a large adsorbed molecule, far too high. The methods' agreement is therefore also counted without it. A value “on a cluster” is a hybrid's on the slab, corrected to the named method on a cluster that is cut from it, and so isn't independent of that hybrid's."], "members": [{"member": "HCl", "r²SCAN+rVV10": -0.27, "CCSD(T) on a cluster": -0.25, "HSE06-D3(BJ)": -0.26, "rev-vdW-DF2": -0.25, "RPBE": 0.07, "ωB97M-V on a cluster": -0.26}, {"member": "HF", "r²SCAN+rVV10": -0.35, "CCSD(T) on a cluster": -0.26, "HSE06-D3(BJ)": -0.26, "rev-vdW-DF2": -0.29, "RPBE": -0.04, "ωB97M-V on a cluster": -0.27}, {"member": "H₂O", "r²SCAN+rVV10": -0.28, "CCSD(T) on a cluster": -0.22, "HSE06-D3(BJ)": -0.22, "rev-vdW-DF2": -0.22, "RPBE": 0.09, "ωB97M-V on a cluster": -0.22}], "agreement": {"margin": 0.03, "all methods but CCSD(T) on a cluster and RPBE and ωB97M-V on a cluster": {"on_each_member's_sign": {"agree": 3, "disagree": 0}, "on_each_pair's_order": {"agree": 1, "disagree": 0, "too_close_to_tell": 2}}, "all methods": {"on_each_member's_sign": {"agree": 1, "disagree": 2}, "on_each_pair's_order": {"agree": 1, "disagree": 0, "too_close_to_tell": 2}}, "HSE06-D3(BJ) against r²SCAN+rVV10": {"on_each_member's_sign": {"agree": 3, "disagree": 0}, "on_each_pair's_order": {"agree": 1, "disagree": 0, "too_close_to_tell": 2}, "mean_difference": 0.0533, "mean_absolute_difference_as_percent_of_the_mean_size": 17.8, "mean_absolute_difference_in_changes_between_members_as_percent_of_their_mean_size": 100.0}, "rev-vdW-DF2 against r²SCAN+rVV10": {"on_each_member's_sign": {"agree": 3, "disagree": 0}, "on_each_pair's_order": {"agree": 2, "disagree": 0, "too_close_to_tell": 1}, "mean_difference": 0.0467, "mean_absolute_difference_as_percent_of_the_mean_size": 15.6, "mean_absolute_difference_in_changes_between_members_as_percent_of_their_mean_size": 50.0}, "CCSD(T) on a cluster against r²SCAN+rVV10": {"on_each_member's_sign": {"agree": 3, "disagree": 0}, "on_each_pair's_order": {"agree": 1, "disagree": 0, "too_close_to_tell": 2}, "mean_difference": 0.0567, "mean_absolute_difference_as_percent_of_the_mean_size": 18.9, "mean_absolute_difference_in_changes_between_members_as_percent_of_their_mean_size": 87.5}, "RPBE against r²SCAN+rVV10": {"on_each_member's_sign": {"agree": 1, "disagree": 2}, "on_each_pair's_order": {"agree": 2, "disagree": 0, "too_close_to_tell": 1}, "mean_difference": 0.34, "mean_absolute_difference_as_percent_of_the_mean_size": 113.3, "mean_absolute_difference_in_changes_between_members_as_percent_of_their_mean_size": 75.0}, "ωB97M-V on a cluster against r²SCAN+rVV10": {"on_each_member's_sign": {"agree": 3, "disagree": 0}, "on_each_pair's_order": {"agree": 1, "disagree": 0, "too_close_to_tell": 2}, "mean_difference": 0.05, "mean_absolute_difference_as_percent_of_the_mean_size": 16.7, "mean_absolute_difference_in_changes_between_members_as_percent_of_their_mean_size": 87.5}}}, {"quantity": "the reaction energy, in eV", "methods_and_checks": ["Plane-wave PAW DFT on slabs in VASP 6.6.1, with no zero-point terms. A learned potential proposed the structures, r²SCAN+rVV10 converged them, and any other method is a single point on those. Where 17 saddles from the same search were set against experiments, mostly for small molecules on silicon and metals, r²SCAN+rVV10's energy from the gas was off by 0.38 eV on average (70% of their mean size), and too low in 16. Against seven measured activation energies of eliminations from silanes, halodisilanes and germanes in the gas, r²SCAN+rVV10 with zero-point terms was off by 0.18 eV on average (8%), and missed our mark on the changes between like reactions (0.28 eV off, or about 100% of their mean size). On those molecules ωB97M-V (7%) and CCSD(T) (5%) met our marks. The highest step of one atom's removal didn't predict the measured activation energies of eight whole etches of Si and SiO₂, and missed our mark. Three of those, all by halogens or their atoms, had a stage for which no path to a stable product was found, and the other five were off by 0.8 eV on average (about 80%). These checks, and any counts of repeated searches, are from calculations in our DFT code, another code. The quickest 26 of 28 steps that were searched afresh in both codes had the same sort of outcome, though in one a search found only a part of the path. Their r²SCAN+rVV10 barriers and other energies differed by a mean 0.018 eV (under 2%), and by at most 0.05 eV but for two reaction energies (0.13 and 0.28 eV), whose searches probably found different products. The other 2 weren't compared. RPBE has no dispersion term, so can put a state that dispersion binds, as it does a large adsorbed molecule, far too high. The methods' agreement is therefore also counted without it. A value “on a cluster” is a hybrid's on the slab, corrected to the named method on a cluster that is cut from it, and so isn't independent of that hybrid's."], "members": [{"member": "HCl", "note": "It's to the lowest product found, which is at another bond or site than the path. The path's own is +0.67 eV in r²SCAN+rVV10.", "r²SCAN+rVV10": 0.11, "HSE06-D3(BJ)": 0.14, "rev-vdW-DF2": 0.13, "RPBE": 0.49}, {"member": "HF", "note": "It's to the lowest product found, which is at another bond or site than the path. The path's own is +0.02 eV in r²SCAN+rVV10.", "r²SCAN+rVV10": -0.42, "HSE06-D3(BJ)": -0.28, "rev-vdW-DF2": -0.34, "RPBE": -0.07}, {"member": "H₂O", "note": "It's to the lowest product found, which is at another bond or site than the path. The path's own is +0.45 eV in r²SCAN+rVV10.", "r²SCAN+rVV10": -0.07, "HSE06-D3(BJ)": 0.03, "rev-vdW-DF2": -0.02, "RPBE": 0.34}], "agreement": {"margin": 0.03, "all methods but RPBE": {"on_each_member's_sign": {"agree": 2, "disagree": 0, "too_close_to_tell": 1}, "on_each_pair's_order": {"agree": 3, "disagree": 0}}, "all methods": {"on_each_member's_sign": {"agree": 2, "disagree": 1}, "on_each_pair's_order": {"agree": 3, "disagree": 0}}, "HSE06-D3(BJ) against r²SCAN+rVV10": {"on_each_member's_sign": {"agree": 2, "disagree": 0, "too_close_to_tell": 1}, "on_each_pair's_order": {"agree": 3, "disagree": 0}, "mean_difference": 0.09, "mean_absolute_difference_as_percent_of_the_mean_size": 45.0, "mean_absolute_difference_in_changes_between_members_as_percent_of_their_mean_size": 20.8}, "rev-vdW-DF2 against r²SCAN+rVV10": {"on_each_member's_sign": {"agree": 2, "disagree": 0, "too_close_to_tell": 1}, "on_each_pair's_order": {"agree": 3, "disagree": 0}, "mean_difference": 0.05, "mean_absolute_difference_as_percent_of_the_mean_size": 25.0, "mean_absolute_difference_in_changes_between_members_as_percent_of_their_mean_size": 11.3}, "RPBE against r²SCAN+rVV10": {"on_each_member's_sign": {"agree": 2, "disagree": 1}, "on_each_pair's_order": {"agree": 3, "disagree": 0}, "mean_difference": 0.38, "mean_absolute_difference_as_percent_of_the_mean_size": 190.0, "mean_absolute_difference_in_changes_between_members_as_percent_of_their_mean_size": 11.3}}}]}